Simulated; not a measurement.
{"material": "amorphous Si₁O₀.₄₄N₁.₀₄ on GaN", "family": "amorphous insulators on GaN and silicon carbide", "design": {"channel": "GaN", "host": "Si", "guest": "Si", "share": 0.2, "nitrogen": 0.7}, "what": "one cell of amorphous Si₁O₀.₄₄N₁.₀₄", "formula": "N54O23Si52", "method": "Quenched from the melt with the learned potential PET-MAD, which also gave the vibrations, and relaxed with its cell in r²SCAN (our DFT code). The gap with vibrations is from one snapshot, so its difference from the gap at rest is noisy. A gap is at Γ. It passes over one filled level for every 20 anions, and up to as many empty ones that are spread over fewer than ten atoms. The optical permittivity is from r²SCAN in VASP.", "check_against_measurements": {"summary": "Barriers for holes were compared with 18 photoemission values from three groups, mostly of simple oxides on GaN. A change of insulator within one group's values was 0.63 eV off, against 1.03 eV for predicting no change, but among the metal oxides alone it was hardly better than predicting no change. Barriers for electrons failed the same check (1.6 eV off, no better than no change), and oxynitrides, the interface's own dipole and the other properties are unchecked.", "properties": {"barrier for holes": {"bar": "missed, with an error in a change of 0.63 eV, where 0.5 was allowed and predicting no change gives 1.03", "least_change_taken_as_resolved": "0.65 eV"}}, "failed": {"barrier for electrons": "an error in a change of 1.63 eV, against a bar of 0.50 and 1.60 for predicting no change"}}, "known_limit": "Against 12 measured cases on GaN and SiC, ten of this method's conduction edges were within about 0.8 eV, as often high as low. MgO's was about 3 eV too low, and that of an oxide of Al and Ti 1.5 eV too high. So a change in the barrier for electrons between insulators was no better than predicting none.", "caveats": ["By our own rule, a cell is partly crystallised if its cations' strongest Bragg peak is over half a perfect crystal's. Glassy ones have 0.15 to 0.4 of it, and some lie between.", "The hybrid's gaps of these glasses can miss those of real films by about 2 eV either way. Silica's is 9.9 eV against a measured 8.9 (Afanas'ev and Stesmans, 2000), and MgO's barriers on GaN are 2.3 eV for holes and 0.1 for electrons, against a measured 1.2 and 2.8 (Supardan and colleagues, 2019)."], "quench_ps": 13.8, "partly_crystallised": false, "density_g_cm3": 2.63, "optical_permittivity_zz": 3.276, "gap_ev": {"r2scan": 3.975, "hse06": 4.873, "dielectric_dependent_pbe0": 6.12, "dielectric_dependent_pbe0_with_vibrations": 5.939}, "cations": {"Si": {"anions_around": 3.942, "median_bond_angstrom": 1.724}}, "largest_force_left_ev_angstrom": 0.023, "structure_from_learned_potential": {"lattice_angstrom": [[11.78, 0.0, 0.0], [0.0, 11.78, 0.0], [0.0, 0.0, 11.78]], "sites_fractional": [["O", 0.3407, 0.4412, 0.7303], ["N", 0.45, 0.2452, 0.3535], ["N", 0.1281, 0.8952, 0.3305], ["N", 0.9793, 0.4987, 0.728], ["Si", 0.8583, 0.6453, 0.4274], ["N", 0.3496, 0.3603, 0.9671], ["N", 0.4537, 0.8517, 0.5896], ["O", 0.9146, 0.9028, 0.1628], ["N", 0.4261, 0.0591, 0.7571], ["Si", 0.2978, 0.5, 0.6109], ["Si", 0.1162, 0.3032, 0.445], ["Si", 0.4175, 0.6451, 0.2362], ["Si", 0.0261, 0.4042, 0.8186], ["Si", 0.4773, 0.8677, 0.4384], ["Si", 0.0264, 0.4778, 0.5963], ["Si", 0.6541, 0.7452, 0.5223], ["N", 0.8014, 0.5472, 0.3319], ["N", 0.31, 0.9278, 0.1735], ["Si", 0.8154, 0.1044, 0.6247], ["Si", 0.7222, 0.8302, 0.3162], ["N", 0.0131, 0.8958, 0.8189], ["O", 0.0357, 0.7409, 0.216], ["N", 0.5138, 0.3467, 0.1445], ["N", 0.9966, 0.3478, 0.1842], ["Si", 0.6477, 0.0049, 0.5113], ["Si", 0.6189, 0.1092, 0.0646], ["O", 0.8151, 0.8101, 0.9854], ["O", 0.87, 0.3268, 0.3855], ["N", 0.7416, 0.025, 0.0727], ["N", 0.1321, 0.0738, 0.1947], ["N", 0.5595, 0.6406, 0.5831], ["Si", 0.5005, 0.1612, 0.6694], ["N", 0.7026, 0.2278, 0.062], ["N", 0.5833, 0.4495, 0.9769], ["Si", 0.9616, 0.2446, 0.6625], ["Si", 0.052, 0.7707, 0.8636], ["N", 0.8079, 0.2453, 0.6613], ["N", 0.8029, 0.9955, 0.7272], ["N", 0.5937, 0.058, 0.6317], ["O", 0.5772, 0.2634, 0.7211], ["Si", 0.606, 0.726, 0.1027], ["Si", 0.0055, 0.3167, 0.0407], ["N", 0.477, 0.7575, 0.1518], ["N", 0.6098, 0.7386, 0.959], ["N", 0.4284, 0.9067, 0.9584], ["O", 0.9959, 0.2707, 0.7922], ["Si", 0.7998, 0.8947, 0.0904], ["N", 0.4125, 0.7309, 0.7994], ["Si", 0.9087, 0.5567, 0.9717], ["N", 0.1284, 0.5508, 0.1343], ["N", 0.009, 0.6751, 0.9641], ["O", 0.5364, 0.1049, 0.9563], ["Si", 0.686, 0.4749, 0.8722], ["O", 0.3158, 0.07, 0.3477], ["Si", 0.4223, 0.0468, 0.9022], ["N", 0.1407, 0.2465, 0.023], ["O", 0.28, 0.5623, 0.899], ["Si", 0.288, 0.2358, 0.0168], ["N", 0.9708, 0.425, 0.9545], ["N", 0.7631, 0.6552, 0.5364], ["Si", 0.4621, 0.232, 0.211], ["Si", 0.747, 0.7227, 0.8967], ["O", 0.5436, 0.1188, 0.1818], ["O", 0.1643, 0.5042, 0.5888], ["N", 0.3951, 0.4394, 0.5157], ["N", 0.0298, 0.3285, 0.5646], ["Si", 0.2897, 0.6968, 0.8764], ["Si", 0.9453, 0.988, 0.7423], ["O", 0.1748, 0.74, 0.8108], ["N", 0.6898, 0.8745, 0.5728], ["Si", 0.6863, 0.5462, 0.6014], ["Si", 0.4491, 0.4382, 0.0499], ["N", 0.9494, 0.9826, 0.3619], ["O", 0.1616, 0.386, 0.8378], ["N", 0.8558, 0.7734, 0.3516], ["Si", 0.0939, 0.4464, 0.2324], ["Si", 0.6448, 0.3581, 0.0812], ["O", 0.311, 0.1208, 0.9405], ["Si", 0.4361, 0.7175, 0.6524], ["Si", 0.8148, 0.1492, 0.1102], ["Si", 0.2832, 0.0662, 0.2101], ["N", 0.9426, 0.5352, 0.4869], ["O", 0.2448, 0.2734, 0.4789], ["N", 0.6707, 0.4723, 0.7237], ["N", 0.1294, 0.419, 0.3595], ["Si", 0.7773, 0.5442, 0.1926], ["N", 0.346, 0.6341, 0.5801], ["N", 0.9437, 0.1763, 0.0453], ["Si", 0.3721, 0.8392, 0.0774], ["Si", 0.9784, 0.8525, 0.2874], ["N", 0.526, 0.0038, 0.4232], ["Si", 0.505, 0.9554, 0.687], ["Si", 0.9464, 0.2567, 0.2958], ["O", 0.7473, 0.4166, 0.152], ["N", 0.3805, 0.5447, 0.1247], ["O", 0.7018, 0.8184, 0.1702], ["Si", 0.2571, 0.6245, 0.116], ["N", 0.8941, 0.5821, 0.1163], ["Si", 0.72, 0.874, 0.7187], ["N", 0.9682, 0.0965, 0.6471], ["N", 0.2788, 0.7375, 0.017], ["N", 0.4245, 0.1883, 0.5505], ["O", 0.3568, 0.8426, 0.3838], ["O", 0.721, 0.4382, 0.5165], ["N", 0.2779, 0.7009, 0.2394], ["N", 0.5859, 0.886, 0.7826], ["N", 0.6039, 0.7912, 0.392], ["Si", 0.2853, 0.4329, 0.8558], ["Si", 0.8274, 0.0547, 0.3562], ["Si", 0.3795, 0.3049, 0.4717], ["N", 0.774, 0.7548, 0.7653], ["Si", 0.0185, 0.6522, 0.1165], ["N", 0.4746, 0.5958, 0.3506], ["N", 0.055, 0.1877, 0.3721], ["O", 0.6619, 0.6136, 0.1557], ["O", 0.7294, 0.9673, 0.3123], ["O", 0.743, 0.3456, 0.8629], ["N", 0.7792, 0.579, 0.9159], ["N", 0.7682, 0.0833, 0.4874], ["N", 0.3343, 0.19, 0.1493], ["Si", 0.257, 0.838, 0.2857], ["Si", 0.5121, 0.812, 0.8788], ["N", 0.8479, 0.1576, 0.2523], ["Si", 0.4455, 0.5732, 0.4819], ["Si", 0.8335, 0.4477, 0.4324], ["Si", 0.4322, 0.1148, 0.4205], ["Si", 0.0762, 0.0404, 0.3342], ["Si", 0.0754, 0.1361, 0.085], ["Si", 0.7042, 0.3235, 0.7294]]}, "structure_after_r2scan": {"lattice_angstrom": [[11.772, 0.118, 0.132], [0.118, 11.781, 0.168], [0.132, 0.168, 11.774]], "sites_fractional": [["O", 0.3399, 0.4471, 0.7325], ["N", 0.4451, 0.2454, 0.3532], ["N", 0.126, 0.8889, 0.3312], ["N", 0.9771, 0.4968, 0.7246], ["Si", 0.8568, 0.6429, 0.4239], ["N", 0.3496, 0.3629, 0.9694], ["N", 0.4523, 0.853, 0.591], ["O", 0.9144, 0.9054, 0.159], ["N", 0.429, 0.0609, 0.7601], ["Si", 0.2953, 0.5026, 0.6114], ["Si", 0.1146, 0.298, 0.4441], ["Si", 0.4194, 0.6421, 0.2373], ["Si", 0.0259, 0.4021, 0.8163], ["Si", 0.4761, 0.8697, 0.4391], ["Si", 0.0258, 0.4762, 0.5929], ["Si", 0.6534, 0.7466, 0.5218], ["N", 0.8011, 0.5457, 0.3318], ["N", 0.3119, 0.9268, 0.1771], ["Si", 0.8143, 0.1073, 0.621], ["Si", 0.7214, 0.8321, 0.3151], ["N", 0.0117, 0.8984, 0.82], ["O", 0.0354, 0.7422, 0.2074], ["N", 0.5118, 0.3459, 0.1445], ["N", 0.9964, 0.3475, 0.184], ["Si", 0.6479, 0.006, 0.5079], ["Si", 0.6209, 0.112, 0.0644], ["O", 0.8154, 0.8096, 0.9857], ["O", 0.8694, 0.3237, 0.3876], ["N", 0.7452, 0.0283, 0.0706], ["N", 0.1343, 0.0725, 0.1962], ["N", 0.5582, 0.6413, 0.5838], ["Si", 0.5017, 0.1623, 0.6697], ["N", 0.7027, 0.2304, 0.0626], ["N", 0.584, 0.4533, 0.9783], ["Si", 0.9604, 0.2449, 0.6633], ["Si", 0.0524, 0.7711, 0.8609], ["N", 0.8068, 0.2463, 0.662], ["N", 0.8025, 0.9935, 0.7206], ["N", 0.5927, 0.0578, 0.6285], ["O", 0.5765, 0.2632, 0.7213], ["Si", 0.6076, 0.7294, 0.1037], ["Si", 0.008, 0.3156, 0.0417], ["N", 0.4768, 0.7565, 0.1519], ["N", 0.6125, 0.7407, 0.9597], ["N", 0.4289, 0.9059, 0.9575], ["O", 0.9978, 0.2691, 0.791], ["Si", 0.8013, 0.8962, 0.0873], ["N", 0.4143, 0.7293, 0.8023], ["Si", 0.9099, 0.5552, 0.9708], ["N", 0.1293, 0.5516, 0.1347], ["N", 0.0086, 0.6733, 0.9609], ["O", 0.5394, 0.1028, 0.9576], ["Si", 0.6883, 0.4755, 0.8725], ["O", 0.3148, 0.0684, 0.3514], ["Si", 0.426, 0.0469, 0.9048], ["N", 0.1431, 0.2451, 0.0233], ["O", 0.2766, 0.5641, 0.904], ["Si", 0.29, 0.2368, 0.0195], ["N", 0.9708, 0.423, 0.9529], ["N", 0.7623, 0.6545, 0.5355], ["Si", 0.4603, 0.2307, 0.2115], ["Si", 0.75, 0.7236, 0.8971], ["O", 0.5444, 0.1184, 0.1828], ["O", 0.1631, 0.505, 0.586], ["N", 0.3913, 0.4408, 0.5146], ["N", 0.0292, 0.3283, 0.5635], ["Si", 0.2901, 0.6986, 0.8805], ["Si", 0.9443, 0.988, 0.7384], ["O", 0.1782, 0.7432, 0.8104], ["N", 0.6907, 0.874, 0.5695], ["Si", 0.6849, 0.5462, 0.6008], ["Si", 0.4483, 0.4395, 0.0499], ["N", 0.9471, 0.9791, 0.3574], ["O", 0.1617, 0.388, 0.8383], ["N", 0.8552, 0.7721, 0.3477], ["Si", 0.0919, 0.4442, 0.23], ["Si", 0.6443, 0.3606, 0.084], ["O", 0.3156, 0.1228, 0.9449], ["Si", 0.4347, 0.7171, 0.6537], ["Si", 0.8166, 0.1508, 0.1089], ["Si", 0.2845, 0.065, 0.2137], ["N", 0.9422, 0.5325, 0.483], ["O", 0.2432, 0.2718, 0.4814], ["N", 0.6697, 0.474, 0.7254], ["N", 0.127, 0.414, 0.3567], ["Si", 0.7772, 0.542, 0.1934], ["N", 0.3458, 0.6359, 0.582], ["N", 0.9471, 0.1761, 0.0443], ["Si", 0.3718, 0.8387, 0.0788], ["Si", 0.9777, 0.8511, 0.2833], ["N", 0.5242, 0.0057, 0.424], ["Si", 0.5032, 0.9555, 0.6857], ["Si", 0.9465, 0.2549, 0.2959], ["O", 0.7443, 0.4161, 0.1555], ["N", 0.3806, 0.545, 0.1275], ["O", 0.7002, 0.8235, 0.1698], ["Si", 0.2566, 0.6259, 0.1208], ["N", 0.8951, 0.5791, 0.1157], ["Si", 0.7216, 0.873, 0.7145], ["N", 0.9671, 0.0989, 0.6444], ["N", 0.2783, 0.7402, 0.0198], ["N", 0.4248, 0.1905, 0.5522], ["O", 0.3573, 0.8399, 0.3865], ["O", 0.7205, 0.4374, 0.5191], ["N", 0.2788, 0.698, 0.2438], ["N", 0.5859, 0.8824, 0.778], ["N", 0.6028, 0.7926, 0.3918], ["Si", 0.2831, 0.4365, 0.8588], ["Si", 0.8261, 0.0553, 0.3544], ["Si", 0.3765, 0.3066, 0.4719], ["N", 0.7811, 0.7562, 0.7651], ["Si", 0.0172, 0.6513, 0.1126], ["N", 0.4811, 0.5968, 0.3517], ["N", 0.0539, 0.1823, 0.3745], ["O", 0.6649, 0.617, 0.1571], ["O", 0.7279, 0.9692, 0.3149], ["O", 0.743, 0.3439, 0.8628], ["N", 0.7806, 0.5778, 0.9159], ["N", 0.7675, 0.0863, 0.4851], ["N", 0.3343, 0.1898, 0.1523], ["Si", 0.2582, 0.8343, 0.2898], ["Si", 0.5127, 0.8104, 0.8781], ["N", 0.8482, 0.1599, 0.2507], ["Si", 0.446, 0.5741, 0.4829], ["Si", 0.8341, 0.445, 0.4331], ["Si", 0.4279, 0.1158, 0.4237], ["Si", 0.0748, 0.0357, 0.3342], ["Si", 0.0781, 0.1322, 0.0839], ["Si", 0.702, 0.324, 0.7312]]}, "run_times": ["r²SCAN and HSE06 on the channel's crystal in our DFT code (4 atoms): 11 s on 16 vCPUs (Intel Xeon).", "melt, quench and vibrations of the glass with PET-MAD, 6 runs (129 atoms): 2,822 to 3,154 s each on 4 vCPUs (AMD EPYC).", "r²SCAN relaxation of the glass in our DFT code, 5 runs (129 atoms): 83 to 142 s each on 16 vCPUs (AMD EPYC, Intel Xeon).", "levels of the glass in our DFT code, once with HSE06 and twice with dielectric-dependent PBE0, 5 runs (129 atoms): 141 to 441 s each on 16 vCPUs (AMD EPYC, Intel Xeon).", "r²SCAN relaxation of the glass in our DFT code, with no result: 363 s on 16 vCPUs (Intel Xeon).", "melt and quench of the insulator on the channel with PET-MAD, 10 runs (311 atoms): 943 to 1,891 s each on 16 vCPUs (AMD EPYC, Intel Xeon).", "r²SCAN relaxation of the stack in our DFT code, 10 runs (401 atoms): 306 to 1,859 s each on 16 vCPUs (AMD EPYC, Intel Xeon)."]}